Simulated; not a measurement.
{"formula": "BaFe2GeN2", "space_group": "P2_1/m", "property": "band gap", "method": {"name": "HSE06, without phonons or spin–orbit coupling", "program": "dft", "known_error": "In our tests on 44 magnetic insulators of 3d metals, HSE06 missed the measured gap, mostly an edge of absorption, by 0.7 eV on average, and was usually too wide."}, "notes": ["Whether the gap is direct is judged in the zone of the magnetic cell, which is twice as large as the crystal's primitive cell and folds its bands.", "HSE06 can open a false gap in a magnetic chalcogenide, pnictide or intermetallic compound of V, Cr, Fe, Co or Ni that is really a metal, or make a real gap far too wide: in one of our tests three times the measured one.", "The remaining notes are on the crystal's structure and ground state.", "r²SCAN can give a metal moments that are too large, or that the real one lacks, and can choose the wrong order."], "caution": "The crystal's structure or ground state is in some doubt; see the notes after the results.", "structure": {"cell": {"a": 6.486, "b": 4.974, "c": 7.391, "beta": 111.7}, "sites": [["Ba", "2e", 0.1814, 0.25, 0.3477], ["Fe", "4f", 0.3622, 0.5003, 0.8083], ["Ge", "2e", 0.701, 0.25, 0.9384], ["N", "2e", 0.1647, 0.25, 0.7213], ["N", "2e", 0.6131, 0.25, 0.3465]], "relaxed_in": "r²SCAN", "starting_structure": "a calculated one from the Alexandria database"}, "values": {"band_gap_eV": 0.19, "gap_type": "indirect", "least_direct_gap_eV": 0.51}, "ground_state": {"method": "r²SCAN", "program": "dft", "energy_above_hull_meV_per_atom": 135, "band_gap_eV": 0.0, "magnetic_order": "antiferromagnetic"}, "notes_on_the_results": {"notes": ["The remaining notes are on the crystal's structure and ground state.", "Without a U, r²SCAN may turn an insulating nitride with moments into a metal: in our tests HSE06 opened a gap of over 0.3 eV in 12 of 40 such metals."]}, "run_times": {"this_property": ["HSE06 single point with band energies, 4 runs (24 atoms, 36 k-points, spin-polarised): from 80 s (bands at 8 k-points) to 1.8 min (bands at 7 k-points) on 32 vCPUs (AMD EPYC), summing to 5.9 min.", "PBEsol+U single point, 4 runs (24 atoms, 9 k-points, spin-polarised): 9 to 16 s each on 4 vCPUs (AMD EPYC), summing to 48 s.", "PBEsol+U search for the lowest filling of the orbitals (24 atoms, 9 k-points, spin-polarised, light settings): 49 s on 4 vCPUs (AMD EPYC).", "Together these used 3.3 vCPU-hours."]}}